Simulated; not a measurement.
{"material": "amorphous SiO₂/largely crystalline HfO₂ with an oxide layer of 75% B and 25% Tm", "family": "dipole layers between amorphous silica and largely crystalline hafnia", "design": {"dopant": "Tm", "codopant": "B", "share": 75}, "added_cations_1e14_per_cm2": {"B": 5.44, "Tm": 1.81}, "method": "Learned potentials made this structure. NEP89 quenched the two films, and PET-MAD relaxed them, and then, with every mass set to 25 u, melted the middle of the stack at 5000 K, held it at 3200 K for 4.5 ps, cooled it to 1400 K in 9 ps and then to 100 K, and relaxed it. r²SCAN in our DFT code at 500 eV (PAW, Γ point, dipole correction) then relaxed it for up to 12 steps, towards 0.12 eV/Å. Atoms tagged 0 stayed where the potentials put them, and those tagged 2 moved as one body. The undoped stacks' and crystalline oxides' values were calculated beforehand in our DFT code, with the same PAW files. A threshold shift is the vacuum step of a blank, which is the same stack with a layer of HfO₂, less this stack's. The learned potential is poor for open 4f shells, so it melted Lu in place of Tm, and only the DFT relaxation tells the two apart. There Tm is trivalent, with its 4f electrons held in the core, so their levels are left out of the gap.", "check_against_measurements": "This method missed its check: for six elements, differences between mean shifts were 0.32 V off, where 0.25 was allowed and predicting no change gives 0.44. That supports a large change's direction, and not its size. The other quantities are unchecked. No measured shift was compared for B. No measured shift was compared for Tm.", "limits": "There is no silicon channel, gate metal or fixed charge, and the layer was put at the interface by hand. The potentials have no explicit long-range electrostatics. PET-MAD's energies favour large dipoles more than r²SCAN's do, so it probably exaggerates differences between layers. The slab's free faces can set its gap. The melt's height is fixed by an assumed volume for each oxide, which the added thickness mostly repeats.", "note": "This is one small glass. Its step scatters from glass to glass by 0.6 to 1.2 V, depending on the layer, so only the mean of many is a prediction. A state's shares are as our DFT code divides it among the atoms, and another division would give other shares.", "caution": "Some of these results are doubtful; see the notes after them.", "zero_of_the_shifts": "The blank only adds HfO₂ to HfO₂, which should shift nothing, yet its vacuum step lies 0.26 ± 0.05 V from that of the stack with no layer, for an unknown cause. So the zero of these shifts is unsure by about that much, and those from the blank were mostly more negative than the measured ones. This layer's mean shift is negative from the blank and positive from the stack with no layer, so the calculation doesn't show which way it moves a threshold.", "threshold_shift_of_all_cells_V": {"mean": -0.228, "standard_error": 0.086, "cells": 127, "mean_from_the_stack_with_no_layer": 0.036}, "r2SCAN": {"vacuum_step_hafnia_less_silica_eV": -0.803, "slab_gap_eV": 4.428, "highest_filled_state_shares": {"Si": 0.0, "O": 0.95, "Hf": 0.05, "B": 0.0, "Tm": 0.0}, "lowest_empty_state_shares": {"Si": 0.0, "O": 0.38, "Hf": 0.61, "B": 0.0, "Tm": 0.01}, "threshold_shift_V": -1.279, "largest_force_left_eV_per_angstrom": 0.091, "dopants": {"B": {"effective_coordination_number": 2.98, "oxygen_bond_angstrom": 1.379, "share_of_its_oxygens_on_Si": 0.19, "share_of_its_oxygens_on_Hf": 0.69}, "Tm": {"effective_coordination_number": 5.74, "oxygen_bond_angstrom": 2.233, "share_of_its_oxygens_on_Si": 0.5, "share_of_its_oxygens_on_Hf": 0.8}}, "Si_O_Si_bridges": 43, "oxygens_on_one_Si": 10, "O_O_bonds": 0}, "structure_from_the_learned_potentials": {"cell_angstrom": [10.5, 10.5, 28.0], "elements": "Si Si Si O O Si O Si O O O O O Si O Si O Si O O O Si O O Si O O O O O Si Si Si O Si Si O Si O O O O Si O Si O O O O O Si Si O O O Si Si O O O Si O O Si O O O O O O O O Hf O O O Hf O O O O O O O O O O O Hf Hf O O O O Hf O Hf Hf Hf Hf Hf O O O O Hf O Hf O Hf Hf O O O O Hf O O Hf O Hf Hf Hf O O Hf Hf O Hf Hf O O O O Hf O O O O O O O O O O O O B O O B O O B O O B B Tm B O O O Tm", "tags": "10000010011110101010001000001111110011000001101000111111111011110110100012221221221222211111122111212121121212221121112221122111221221211122122111111111111111111111", "positions_angstrom": [[1.345, 6.369, 13.433], [4.351, 6.326, 8.596], [2.448, 8.462, 7.748], [2.838, 4.144, 5.907], [7.627, 9.33, 5.05], [5.653, 1.527, 7.497], [5.215, 0.716, 8.795], [7.677, 0.293, 5.744], [6.146, 0.677, 6.178], [0.295, 5.341, 12.639], [6.232, 5.64, 12.213], [4.078, 6.229, 10.211], [6.561, 8.045, 11.435], [7.079, 5.138, 5.85], [8.634, 9.988, 11.447], [1.261, 4.443, 6.157], [1.945, 4.892, 10.161], [0.442, 7.311, 6.098], [4.55, 9.362, 10.498], [1.574, 8.473, 6.364], [0.241, 3.421, 5.356], [9.214, 2.897, 5.672], [8.654, 6.374, 12.014], [8.537, 1.519, 5.013], [8.112, 7.9, 5.68], [5.745, 7.101, 8.438], [7.882, 7.853, 7.301], [10.353, 6.924, 7.549], [9.942, 4.452, 10.213], [1.044, 2.486, 9.512], [0.03, 7.763, 9.005], [9.612, 10.365, 10.234], [7.184, 6.558, 11.337], [0.026, 6.892, 10.348], [7.291, 6.694, 8.29], [4.309, 4.074, 6.586], [6.164, 10.268, 12.542], [7.79, 10.497, 12.691], [3.362, 9.729, 8.095], [4.557, 2.524, 6.898], [8.149, 4.062, 5.288], [8.451, 0.153, 7.162], [8.473, 1.536, 8.03], [9.598, 9.07, 9.253], [3.999, 10.399, 9.41], [7.405, 5.312, 7.442], [1.51, 8.381, 9.034], [3.285, 7.091, 7.662], [7.002, 2.208, 8.1], [9.685, 7.836, 5.245], [5.353, 9.021, 11.842], [9.93, 5.71, 11.27], [7.746, 6.39, 9.786], [0.365, 7.525, 14.072], [10.193, 5.655, 17.164], [1.617, 1.507, 10.659], [4.391, 7.808, 14.365], [9.019, 1.159, 9.484], [6.171, 3.685, 15.278], [4.376, 4.826, 8.02], [3.058, 5.43, 11.195], [2.492, 6.524, 12.297], [3.615, 4.133, 12.02], [0.811, 4.068, 9.356], [0.984, 4.418, 7.777], [3.001, 0.891, 10.145], [4.231, 8.512, 12.91], [9.368, 2.627, 7.27], [8.205, 9.58, 13.989], [7.318, 6.586, 5.115], [1.026, 5.926, 5.52], [5.529, 4.662, 5.66], [9.295, 8.401, 15.251], [3.921, 6.327, 21.164], [6.408, 1.081, 22.923], [3.921, 9.827, 21.166], [6.316, 2.886, 18.88], [6.45, 6.328, 20.966], [1.203, 6.323, 20.987], [5.152, 4.503, 19.382], [6.407, 4.579, 22.921], [3.609, 1.074, 22.984], [10.445, 8.004, 19.162], [8.848, 8.075, 22.987], [1.163, 4.574, 22.944], [6.408, 8.084, 22.916], [9.178, 2.82, 21.172], [4.035, 2.167, 13.27], [3.992, 0.75, 17.721], [3.321, 5.618, 16.236], [5.262, 8.104, 19.338], [0.088, 4.527, 19.389], [3.861, 3.8, 15.731], [6.45, 9.834, 20.962], [2.46, 6.325, 22.567], [7.77, 1.101, 15.831], [0.96, 6.241, 18.592], [9.249, 3.893, 17.966], [10.295, 1.072, 21.467], [6.828, 9.326, 18.824], [7.701, 9.826, 22.551], [10.354, 8.996, 16.96], [1.205, 9.826, 20.986], [2.943, 1.394, 19.261], [5.052, 6.127, 17.072], [2.46, 2.823, 22.567], [8.071, 2.137, 18.234], [10.292, 4.572, 21.469], [7.628, 7.582, 18.623], [7.701, 6.325, 22.554], [2.46, 9.825, 22.567], [9.177, 9.823, 21.17], [2.414, 1.144, 14.658], [9.076, 9.976, 18.662], [6.452, 2.824, 20.964], [1.786, 2.865, 18.804], [2.323, 4.726, 17.992], [5.632, 9.966, 17.294], [7.7, 2.822, 22.553], [3.608, 8.075, 22.983], [5.039, 4.577, 21.448], [7.835, 2.726, 14.622], [6.113, 6.28, 18.754], [1.205, 2.819, 20.985], [3.923, 2.826, 21.168], [6.439, 10.021, 15.462], [9.341, 0.823, 17.117], [2.351, 1.892, 16.906], [5.038, 8.078, 21.445], [5.04, 1.077, 21.447], [2.287, 7.266, 17.341], [1.164, 8.076, 22.944], [8.847, 4.572, 22.985], [0.381, 0.979, 15.848], [10.294, 8.075, 21.469], [7.506, 4.67, 18.426], [5.485, 1.05, 19.283], [4.368, 6.192, 14.429], [1.164, 1.076, 22.944], [8.85, 1.071, 22.986], [5.909, 8.171, 14.798], [9.178, 6.324, 21.175], [3.607, 4.576, 22.982], [5.211, 2.516, 17.164], [7.973, 1.544, 13.048], [4.735, 0.76, 15.095], [0.023, 2.146, 18.291], [5.063, 3.323, 16.044], [2.893, 9.608, 17.364], [8.297, 4.435, 13.849], [3.206, 2.884, 12.431], [7.909, 9.195, 16.525], [1.698, 5.513, 14.786], [3.742, 1.347, 14.345], [9.296, 3.341, 16.002], [0.546, 0.305, 10.863], [2.791, 8.437, 16.759], [9.938, 8.929, 18.279], [9.904, 5.205, 14.994], [1.695, 1.334, 15.81], [2.007, 2.344, 11.994], [8.387, 6.703, 15.192], [3.237, 8.222, 15.438], [6.567, 5.743, 14.284]]}, "structure_after_r2SCAN": {"cell_angstrom": [10.5, 10.5, 28.0], "elements": "Si Si Si O O Si O Si O O O O O Si O Si O Si O O O Si O O Si O O O O O Si Si Si O Si Si O Si O O O O Si O Si O O O O O Si Si O O O Si Si O O O Si O O Si O O O O O O O O Hf O O O Hf O O O O O O O O O O O Hf Hf O O O O Hf O Hf Hf Hf Hf Hf O O O O Hf O Hf O Hf Hf O O O O Hf O O Hf O Hf Hf Hf O O Hf Hf O Hf Hf O O O O Hf O O O O O O O O O O O O B O O B O O B O O B B Tm B O O O Tm", "tags": "10000010011110101010001000001111110011000001101000111111111011110110100012221221221222211111122111212121121212221121112221122111221221211122122111111111111111111111", "positions_angstrom": [[1.413, 6.222, 13.33], [4.351, 6.326, 8.596], [2.448, 8.462, 7.748], [2.838, 4.144, 5.907], [7.627, 9.33, 5.05], [5.653, 1.527, 7.497], [5.194, 0.738, 8.801], [7.677, 0.293, 5.744], [6.146, 0.677, 6.178], [0.31, 5.245, 12.549], [6.265, 5.556, 12.186], [4.114, 6.139, 10.199], [6.517, 7.968, 11.376], [7.079, 5.138, 5.85], [8.542, 9.768, 11.239], [1.261, 4.443, 6.157], [1.981, 4.769, 10.131], [0.442, 7.311, 6.098], [4.559, 9.402, 10.514], [1.574, 8.473, 6.364], [0.241, 3.421, 5.356], [9.214, 2.897, 5.672], [8.674, 6.369, 11.992], [8.537, 1.519, 5.013], [8.112, 7.9, 5.68], [5.745, 7.101, 8.438], [7.882, 7.853, 7.301], [10.353, 6.924, 7.549], [9.932, 4.44, 10.156], [0.979, 2.421, 9.473], [0.061, 7.743, 8.988], [9.586, 10.304, 10.15], [7.191, 6.502, 11.326], [0.034, 6.883, 10.331], [7.291, 6.694, 8.29], [4.309, 4.074, 6.586], [6.194, 10.134, 12.627], [7.855, 10.328, 12.554], [3.362, 9.729, 8.095], [4.557, 2.524, 6.898], [8.149, 4.062, 5.288], [8.451, 0.153, 7.162], [8.473, 1.536, 8.03], [9.652, 9.071, 9.107], [3.984, 10.409, 9.412], [7.405, 5.312, 7.442], [1.546, 8.346, 9.052], [3.285, 7.091, 7.662], [7.002, 2.208, 8.1], [9.685, 7.836, 5.245], [5.339, 8.943, 11.831], [9.924, 5.688, 11.222], [7.759, 6.363, 9.774], [0.529, 7.459, 13.885], [10.274, 5.227, 16.996], [1.542, 1.45, 10.634], [4.426, 7.565, 14.25], [9.0, 1.143, 9.481], [6.195, 3.39, 15.016], [4.376, 4.826, 8.02], [3.132, 5.253, 11.147], [2.572, 6.348, 12.229], [3.673, 3.919, 11.936], [0.802, 4.015, 9.335], [0.984, 4.418, 7.777], [2.947, 0.871, 10.13], [4.222, 8.398, 12.869], [9.368, 2.627, 7.27], [8.288, 9.399, 13.809], [7.318, 6.586, 5.115], [1.026, 5.926, 5.52], [5.529, 4.662, 5.66], [9.476, 8.207, 15.03], [4.055, 5.864, 20.889], [6.542, 0.618, 22.648], [4.055, 9.364, 20.891], [6.342, 2.464, 18.613], [6.584, 5.864, 20.692], [1.337, 5.86, 20.712], [5.235, 4.098, 19.104], [6.541, 4.115, 22.646], [3.742, 0.61, 22.709], [10.546, 7.537, 18.991], [8.982, 7.612, 22.712], [1.296, 4.111, 22.669], [6.542, 7.62, 22.642], [9.311, 2.357, 20.897], [3.963, 1.865, 13.134], [4.045, 0.345, 17.38], [3.419, 5.223, 16.024], [5.371, 7.659, 19.049], [0.229, 4.067, 19.135], [3.876, 3.413, 15.44], [6.584, 9.371, 20.688], [2.594, 5.861, 22.292], [7.601, 0.952, 15.539], [1.077, 5.818, 18.392], [9.35, 3.481, 17.738], [10.429, 0.609, 21.192], [6.856, 8.935, 18.529], [7.835, 9.362, 22.276], [10.474, 8.246, 16.756], [1.338, 9.362, 20.711], [3.104, 1.088, 18.932], [5.27, 5.642, 16.718], [2.593, 2.36, 22.292], [8.1, 1.744, 17.992], [10.426, 4.109, 21.194], [7.699, 7.221, 18.191], [7.834, 5.862, 22.279], [2.593, 9.361, 22.292], [9.311, 9.36, 20.895], [2.287, 0.686, 14.361], [9.334, 9.576, 18.393], [6.586, 2.36, 20.689], [1.83, 2.436, 18.479], [2.419, 4.294, 17.718], [5.656, 9.528, 16.972], [7.834, 2.358, 22.278], [3.742, 7.611, 22.708], [5.173, 4.114, 21.173], [7.911, 2.538, 14.348], [6.261, 5.855, 18.464], [1.339, 2.355, 20.71], [4.057, 2.362, 20.893], [6.462, 9.803, 15.168], [9.211, 0.459, 16.862], [2.269, 1.398, 16.598], [5.172, 7.615, 21.17], [5.174, 0.614, 21.172], [2.488, 6.832, 17.217], [1.298, 7.613, 22.669], [8.98, 4.108, 22.71], [0.288, 0.362, 15.606], [10.427, 7.612, 21.194], [7.601, 4.24, 18.206], [5.608, 0.57, 18.969], [4.37, 5.956, 14.246], [1.298, 0.613, 22.669], [8.984, 0.608, 22.711], [5.987, 7.866, 14.623], [9.312, 5.861, 20.9], [3.741, 4.113, 22.707], [5.252, 2.166, 16.884], [8.148, 1.381, 12.764], [4.582, 0.403, 14.966], [0.043, 1.738, 18.006], [5.101, 2.971, 15.764], [2.9, 9.206, 17.33], [8.316, 4.313, 13.712], [3.181, 2.697, 12.354], [8.084, 9.203, 16.311], [1.737, 5.325, 14.661], [3.619, 0.981, 14.153], [9.372, 3.002, 15.74], [0.485, 0.24, 10.851], [2.878, 8.059, 16.673], [10.085, 8.451, 18.055], [9.972, 4.961, 14.858], [1.588, 0.807, 15.54], [1.91, 2.296, 11.966], [8.533, 6.542, 15.064], [3.315, 7.995, 15.343], [6.61, 5.576, 14.294]]}, "notes_on_the_results": {"known_limit": "Where our DFT code holds a lanthanide's 4f shell in the core, it uses pslibrary's PAW files with an added f projector. That projector was set by agreement with VASP, so a repeat in VASP isn't wholly independent. "}, "run_times": ["melt and quench of 2 cells with the learned potential PET-MAD, 64 runs (164 atoms): 2,099 to 4,952 s each on 4 vCPUs (AMD EPYC, Intel Xeon).", "r²SCAN relaxation in our DFT code, 128 runs (164 atoms): 104 to 811 s each on 16 vCPUs (AMD EPYC, Intel Xeon).", "HSE06 single point in our DFT code, 4 runs (164 atoms): 453 to 1,046 s each on 16 vCPUs (AMD EPYC, Intel Xeon)."]}